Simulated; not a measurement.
{"material": "amorphous B₀.₆Ti₀.₄O₁.₄₆N₀.₁₆ on InP", "family": "amorphous insulators on silicon, germanium and other cubic channels", "design": {"channel": "InP", "host": "B", "guest": "Ti", "share": 0.4, "nitrogen": 0.1}, "what": "one periodic stack of amorphous B₀.₆Ti₀.₄O₁.₄₆N₀.₁₆ and InP(001), with two interfaces", "formula": "In48Ti26B39N11O106P40", "method": "A stack is periodic, with two abrupt interfaces on InP(001), and has no native oxide, interlayer, hydrogen or fixed charge. Both of the channel's faces end in In. The insulator has just enough extra anions to take the electrons of the faces' cut bonds. The insulator was melted and quenched between the faces by the learned potential PET-MAD, with every mass set to 25 u, under restraints that keep the channel whole, its back bonds free of anions, the anions apart and the film unpolarised. Then r²SCAN relaxed it for up to about eight steps at one k-point, with the channel's inner planes held, and lined up the two sides by the potentials at their atoms. The insulator's edges are medians over 6 cells of the glass alone, which PET-MAD quenched and r²SCAN relaxed. They are from PBE0 with 1/ε∞ of exact exchange, in one snapshot of PET-MAD's zero-point and 300 K vibrations. The channel's edges are HSE06's at r²SCAN's lattice, with the valence edge raised as spin–orbit coupling raises r²SCAN's. The code is our DFT code, but for the channel's lattice and spin–orbit shift and the glass's ε∞, which are VASP's.", "check_against_measurements": {"summary": "This method failed its check, against internal photoemission from one group on 12 channels and photoemission from seven groups on silicon. Between channels, a change in the insulator's conduction edge over the channel's valence edge was 0.68 eV off (root mean square), where 0.5 was allowed and predicting no change gives 0.70. A change of insulator was 0.69 eV off for electrons, against 0.64, and 0.87 for holes, against 0.92. Without silica, both were about twice as far off as predicting no change. Against internal photoemission, the conduction edges of insulators other than silica lay 0.5 eV too low on silicon, on average, and 0.5 eV too high on germanium. Barriers for holes were 0.7 eV too high on average, and Al₂O₃'s and HfO₂'s on silicon 0.9 to 2.3 eV too high. Nine of the alloy channels weren't compared, SiGe among them. The channel's gap, which the barrier for electrons subtracts, is unchecked, as are the density, the permittivity and the bonds.", "properties": {}}, "caveats": ["The potential feels no long-range field, and it sets where the ions near the interface end up, and so the interface's dipole. Melting eight pairs again in r²SCAN moved their mean barriers by up to 0.7 eV, and the standard errors leave that out.", "A stack has a gap if r²SCAN gives it over 0.3 eV at its one k-point. The others are averaged in, and the mean is unsound if they are the majority.", "By our own rule, a cell is partly crystallised if its cations' strongest Bragg peak is over half a perfect crystal's. Glassy ones have 0.15 to 0.4 of it, and some lie between.", "The hybrid's gaps of these glasses can miss those of real films by about 2 eV either way. Silica's is 9.9 eV against a measured 8.9 (Afanas'ev and Stesmans, 2000)."], "this_stack": {"electron_barrier_ev": 1.861, "hole_barrier_ev": 2.312, "r2scan_gap_at_one_k_point_ev": 1.82}, "mean_of_all_stacks": {"electron_barrier_ev": 1.937, "hole_barrier_ev": 2.234, "percent_with_a_gap": 90.0}, "partly_crystallised": false, "strongest_bragg_peak_of_the_cations": 0.14, "mean_atom_of_the_channel_faces": {"bonds_to_insulator_anions": 2.375, "bonds_to_insulator_cations": 0.25, "bonds_along_the_face": 0.0, "share_with_under_four_bonds": 0.0}, "largest_force_left_ev_angstrom": 0.082, "quench_ps": 14.1, "structure_from_learned_potential": {"lattice_angstrom": [[11.81, 0.0, 0.0], [0.0, 11.81, 0.0], [0.0, 0.0, 36.383]], "sites_fractional": [["In", 0.0018, 0.989, 0.3895], ["In", 0.2521, 0.256, 0.401], ["In", 0.0448, 0.5377, 0.4111], ["In", 0.2832, 0.7688, 0.415], ["In", 0.5133, 0.0041, 0.3922], ["In", 0.7267, 0.2412, 0.4141], ["In", 0.4711, 0.5152, 0.4083], ["In", 0.7575, 0.7287, 0.4116], ["P", 0.1263, 0.3862, 0.3655], ["P", 0.3762, 0.1302, 0.3606], ["P", 0.144, 0.8623, 0.3609], ["P", 0.3686, 0.6385, 0.3626], ["P", 0.6183, 0.3813, 0.3722], ["P", 0.8615, 0.1329, 0.3672], ["P", 0.6465, 0.8651, 0.3653], ["P", 0.8868, 0.6206, 0.3686], ["In", 0.9987, 0.2546, 0.3264], ["In", 0.2505, 0.0, 0.3224], ["In", 0.0015, 0.7488, 0.3246], ["In", 0.2525, 0.5044, 0.3237], ["In", 0.508, 0.2594, 0.3248], ["In", 0.7527, 0.0024, 0.3237], ["In", 0.5049, 0.7517, 0.3246], ["In", 0.7512, 0.4982, 0.3279], ["P", 0.125, 0.125, 0.284], ["P", 0.375, 0.375, 0.284], ["P", 0.125, 0.625, 0.284], ["P", 0.375, 0.875, 0.284], ["P", 0.625, 0.125, 0.284], ["P", 0.875, 0.375, 0.284], ["P", 0.625, 0.625, 0.284], ["P", 0.875, 0.875, 0.284], ["In", 0.0, 0.0, 0.2434], ["In", 0.25, 0.25, 0.2434], ["In", 0.0, 0.5, 0.2434], ["In", 0.25, 0.75, 0.2434], ["In", 0.5, 0.0, 0.2434], ["In", 0.75, 0.25, 0.2434], ["In", 0.5, 0.5, 0.2434], ["In", 0.75, 0.75, 0.2434], ["P", 0.125, 0.375, 0.2029], ["P", 0.375, 0.125, 0.2029], ["P", 0.125, 0.875, 0.2029], ["P", 0.375, 0.625, 0.2029], ["P", 0.625, 0.375, 0.2029], ["P", 0.875, 0.125, 0.2029], ["P", 0.625, 0.875, 0.2029], ["P", 0.875, 0.625, 0.2029], ["In", 0.0, 0.25, 0.1623], ["In", 0.25, 0.0, 0.1623], ["In", 0.0, 0.75, 0.1623], ["In", 0.25, 0.5, 0.1623], ["In", 0.5, 0.25, 0.1623], ["In", 0.75, 0.0, 0.1623], ["In", 0.5, 0.75, 0.1623], ["In", 0.75, 0.5, 0.1623], ["P", 0.125, 0.125, 0.1217], ["P", 0.375, 0.375, 0.1217], ["P", 0.125, 0.625, 0.1217], ["P", 0.375, 0.875, 0.1217], ["P", 0.625, 0.125, 0.1217], ["P", 0.875, 0.375, 0.1217], ["P", 0.625, 0.625, 0.1217], ["P", 0.875, 0.875, 0.1217], ["In", 0.9969, 0.0052, 0.0778], ["In", 0.2554, 0.2422, 0.0834], ["In", 0.9988, 0.5018, 0.0828], ["In", 0.252, 0.7511, 0.0797], ["In", 0.5041, 0.9942, 0.0833], ["In", 0.7555, 0.2466, 0.0806], ["In", 0.4991, 0.5021, 0.0812], ["In", 0.7507, 0.7525, 0.0812], ["P", 0.127, 0.3704, 0.0483], ["P", 0.3852, 0.1221, 0.0445], ["P", 0.142, 0.8908, 0.0372], ["P", 0.3797, 0.6245, 0.0382], ["P", 0.6285, 0.3771, 0.0413], ["P", 0.8813, 0.1409, 0.0356], ["P", 0.6319, 0.8844, 0.0416], ["P", 0.8865, 0.6343, 0.0405], ["In", 0.0274, 0.2806, 0.9942], ["In", 0.2833, 0.0207, 0.9942], ["In", 0.0367, 0.7444, 0.0016], ["In", 0.2565, 0.4781, 0.0051], ["In", 0.5059, 0.2449, 0.0024], ["In", 0.725, 0.0412, 0.9989], ["In", 0.5228, 0.7503, 0.0021], ["In", 0.7577, 0.5023, 0.0055], ["O", 0.8389, 0.9358, 0.6959], ["O", 0.1543, 0.3951, 0.878], ["O", 0.0632, 0.6837, 0.7483], ["B", 0.7263, 0.093, 0.7439], ["O", 0.4992, 0.3659, 0.563], ["O", 0.0391, 0.1611, 0.8959], ["Ti", 0.2642, 0.5895, 0.4729], ["O", 0.6486, 0.652, 0.6352], ["Ti", 0.2871, 0.9004, 0.5882], ["B", 0.8201, 0.1671, 0.6216], ["O", 0.9469, 0.92, 0.6182], ["O", 0.1275, 0.0114, 0.9224], ["Ti", 0.6377, 0.3335, 0.5969], ["N", 0.3418, 0.233, 0.5978], ["O", 0.925, 0.502, 0.5933], ["O", 0.9221, 0.315, 0.7577], ["Ti", 0.0485, 0.2975, 0.8629], ["O", 0.9561, 0.4387, 0.9707], ["Ti", 0.0366, 0.7905, 0.4575], ["O", 0.7458, 0.1919, 0.5361], ["O", 0.7562, 0.114, 0.708], ["B", 0.1632, 0.6526, 0.7628], ["B", 0.108, 0.7081, 0.8256], ["N", 0.4001, 0.6354, 0.4512], ["O", 0.2759, 0.8564, 0.6364], ["O", 0.6547, 0.3829, 0.4892], ["Ti", 0.9187, 0.6195, 0.5599], ["Ti", 0.1283, 0.2801, 0.667], ["O", 0.6194, 0.1206, 0.7545], ["O", 0.0851, 0.9484, 0.8399], ["O", 0.5295, 0.2993, 0.7418], ["Ti", 0.7901, 0.0345, 0.5432], ["B", 0.5905, 0.5628, 0.6206], ["O", 0.8512, 0.5783, 0.8765], ["O", 0.8196, 0.6399, 0.5221], ["O", 0.2752, 0.1713, 0.9632], ["B", 0.0367, 0.5215, 0.9625], ["O", 0.34, 0.6985, 0.5925], ["B", 0.9552, 0.6778, 0.7364], ["N", 0.7523, 0.7299, 0.929], ["B", 0.929, 0.316, 0.7194], ["N", 0.8523, 0.0863, 0.6503], ["B", 0.3622, 0.4029, 0.8305], ["O", 0.0178, 0.7761, 0.8156], ["Ti", 0.5498, 0.6822, 0.4705], ["B", 0.8401, 0.8203, 0.6943], ["O", 0.8055, 0.0531, 0.7677], ["O", 0.0939, 0.4097, 0.6436], ["B", 0.7138, 0.6658, 0.6662], ["O", 0.1151, 0.1051, 0.414], ["Ti", 0.0836, 0.4335, 0.5212], ["O", 0.4112, 0.8978, 0.558], ["O", 0.4667, 0.3913, 0.8145], ["O", 0.7592, 0.524, 0.9449], ["O", 0.4219, 0.895, 0.4282], ["Ti", 0.2033, 0.6719, 0.5589], ["O", 0.9356, 0.373, 0.5043], ["O", 0.3581, 0.3816, 0.4291], ["O", 0.7705, 0.7667, 0.6694], ["O", 0.1135, 0.3462, 0.7708], ["O", 0.3268, 0.5183, 0.5701], ["O", 0.1486, 0.6168, 0.6108], ["B", 0.2753, 0.2829, 0.969], ["O", 0.742, 0.7892, 0.8445], ["B", 0.5359, 0.1814, 0.7381], ["Ti", 0.1759, 0.6708, 0.9079], ["O", 0.9446, 0.814, 0.8958], ["O", 0.0255, 0.1381, 0.9624], ["O", 0.9118, 0.9475, 0.8088], ["O", 0.3705, 0.3445, 0.9817], ["O", 0.1279, 0.6847, 0.8617], ["O", 0.2496, 0.0476, 0.592], ["N", 0.0665, 0.578, 0.5428], ["O", 0.9128, 0.7682, 0.7176], ["Ti", 0.4998, 0.9929, 0.5319], ["O", 0.6192, 0.4526, 0.6274], ["B", 0.816, 0.0438, 0.6854], ["Ti", 0.5629, 0.4537, 0.522], ["Ti", 0.7708, 0.3237, 0.5161], ["N", 0.3124, 0.9374, 0.9455], ["O", 0.8462, 0.3788, 0.7029], ["O", 0.3374, 0.63, 0.6754], ["O", 0.9064, 0.8334, 0.9599], ["O", 0.7361, 0.7328, 0.4696], ["B", 0.3515, 0.8243, 0.9387], ["B", 0.3597, 0.5574, 0.7494], ["Ti", 0.5239, 0.4373, 0.7705], ["O", 0.3009, 0.2701, 0.5219], ["O", 0.9376, 0.7423, 0.5884], ["O", 0.9792, 0.3323, 0.8197], ["B", 0.7143, 0.6344, 0.9497], ["O", 0.9713, 0.4052, 0.4392], ["O", 0.146, 0.1913, 0.8386], ["Ti", 0.3685, 0.3083, 0.4765], ["O", 0.1583, 0.7004, 0.6845], ["O", 0.3803, 0.4454, 0.7386], ["B", 0.9, 0.0228, 0.6207], ["B", 0.9814, 0.8086, 0.931], ["O", 0.1601, 0.1833, 0.6292], ["O", 0.6181, 0.1515, 0.9753], ["N", 0.2558, 0.6167, 0.739], ["O", 0.8421, 0.8999, 0.5633], ["O", 0.7209, 0.9161, 0.959], ["B", 0.7869, 0.8322, 0.9499], ["O", 0.7684, 0.2639, 0.6174], ["O", 0.6504, 0.6393, 0.9814], ["O", 0.9225, 0.3546, 0.8935], ["Ti", 0.1422, 0.0656, 0.8652], ["B", 0.2492, 0.155, 0.6064], ["B", 0.9096, 0.8535, 0.5887], ["Ti", 0.821, 0.7276, 0.8808], ["Ti", 0.0766, 0.4816, 0.6008], ["O", 0.7153, 0.5847, 0.6928], ["O", 0.442, 0.1429, 0.7206], ["Ti", 0.7791, 0.4966, 0.7274], ["O", 0.433, 0.768, 0.9563], ["O", 0.6095, 0.6288, 0.4251], ["O", 0.1723, 0.8187, 0.5659], ["O", 0.2541, 0.5372, 0.9103], ["B", 0.0626, 0.1104, 0.9296], ["O", 0.0288, 0.5605, 0.9267], ["O", 0.4719, 0.116, 0.5594], ["O", 0.1085, 0.5769, 0.9861], ["O", 0.8916, 0.5846, 0.745], ["B", 0.2532, 0.4521, 0.885], ["O", 0.0764, 0.0671, 0.491], ["B", 0.6872, 0.8012, 0.8108], ["Ti", 0.1819, 0.0546, 0.455], ["O", 0.1801, 0.3514, 0.9662], ["O", 0.6716, 0.4679, 0.7631], ["B", 0.4661, 0.9142, 0.4631], ["O", 0.5059, 0.5846, 0.5957], ["O", 0.353, 0.427, 0.867], ["B", 0.816, 0.9566, 0.788], ["N", 0.4546, 0.5939, 0.7704], ["O", 0.8265, 0.2778, 0.4617], ["B", 0.2491, 0.6458, 0.7007], ["B", 0.9917, 0.9905, 0.4987], ["Ti", 0.2441, 0.708, 0.6426], ["O", 0.1442, 0.3796, 0.5652], ["O", 0.1784, 0.659, 0.8003], ["O", 0.2629, 0.4001, 0.8105], ["O", 0.5006, 0.23, 0.4743], ["O", 0.2791, 0.181, 0.454], ["B", 0.0053, 0.3299, 0.7832], ["O", 0.9296, 0.6759, 0.4689], ["O", 0.0116, 0.2614, 0.7], ["O", 0.084, 0.7707, 0.9425], ["B", 0.2197, 0.3299, 0.7844], ["N", 0.148, 0.6588, 0.4409], ["O", 0.1888, 0.4487, 0.4868], ["O", 0.5723, 0.6038, 0.5124], ["B", 0.2486, 0.9926, 0.9178], ["O", 0.4235, 0.4392, 0.4991], ["O", 0.731, 0.879, 0.7863], ["N", 0.4733, 0.026, 0.4787], ["O", 0.9458, 0.856, 0.4242], ["O", 0.2863, 0.2495, 0.7678], ["B", 0.5243, 0.124, 0.462], ["O", 0.6519, 0.978, 0.5354], ["O", 0.5999, 0.114, 0.4319], ["O", 0.8709, 0.0993, 0.5913], ["B", 0.5201, 0.6742, 0.7864], ["B", 0.4551, 0.1851, 0.5893], ["O", 0.7074, 0.4098, 0.5547], ["O", 0.0127, 0.8763, 0.4989], ["B", 0.9159, 0.353, 0.4653], ["Ti", 0.3624, 0.2793, 0.7264], ["O", 0.2628, 0.2948, 0.6897], ["O", 0.5478, 0.2129, 0.6101], ["N", 0.592, 0.7382, 0.8017], ["B", 0.3958, 0.597, 0.5865], ["O", 0.2828, 0.0266, 0.8838], ["O", 0.5061, 0.8283, 0.4845], ["Ti", 0.3368, 0.351, 0.5612], ["O", 0.1849, 0.8977, 0.4478], ["O", 0.264, 0.6765, 0.5134], ["B", 0.0031, 0.8903, 0.8213], ["B", 0.8272, 0.6852, 0.4872], ["O", 0.8855, 0.0325, 0.5046], ["Ti", 0.8924, 0.4832, 0.9138], ["O", 0.2923, 0.7655, 0.911]]}, "structure_after_r2scan": {"lattice_angstrom": [[11.81, 0.0, 0.0], [0.0, 11.81, 0.0], [0.0, 0.0, 36.383]], "sites_fractional": [["In", 0.9915, 0.988, 0.3908], ["In", 0.246, 0.2459, 0.4018], ["In", 0.0345, 0.5342, 0.4108], ["In", 0.2635, 0.7742, 0.4093], ["In", 0.5046, 0.9988, 0.3932], ["In", 0.7186, 0.2349, 0.4145], ["In", 0.4652, 0.5041, 0.4084], ["In", 0.7488, 0.7276, 0.4117], ["P", 0.1239, 0.3828, 0.3665], ["P", 0.3726, 0.1271, 0.3606], ["P", 0.1338, 0.8677, 0.3591], ["P", 0.3661, 0.6352, 0.3636], ["P", 0.6145, 0.3769, 0.3724], ["P", 0.8553, 0.1326, 0.3673], ["P", 0.6408, 0.8636, 0.3659], ["P", 0.8797, 0.6199, 0.3685], ["In", 0.9969, 0.2529, 0.3268], ["In", 0.2495, 0.9995, 0.3215], ["In", 0.9962, 0.7443, 0.3242], ["In", 0.2497, 0.5012, 0.3243], ["In", 0.5055, 0.2563, 0.3248], ["In", 0.7493, 0.9996, 0.3239], ["In", 0.5018, 0.7486, 0.3249], ["In", 0.7483, 0.4954, 0.328], ["P", 0.125, 0.125, 0.284], ["P", 0.375, 0.375, 0.284], ["P", 0.125, 0.625, 0.284], ["P", 0.375, 0.875, 0.284], ["P", 0.625, 0.125, 0.284], ["P", 0.875, 0.375, 0.284], ["P", 0.625, 0.625, 0.284], ["P", 0.875, 0.875, 0.284], ["In", 0.0, 0.0, 0.2434], ["In", 0.25, 0.25, 0.2434], ["In", 0.0, 0.5, 0.2434], ["In", 0.25, 0.75, 0.2434], ["In", 0.5, 0.0, 0.2434], ["In", 0.75, 0.25, 0.2434], ["In", 0.5, 0.5, 0.2434], ["In", 0.75, 0.75, 0.2434], ["P", 0.125, 0.375, 0.2029], ["P", 0.375, 0.125, 0.2029], ["P", 0.125, 0.875, 0.2029], ["P", 0.375, 0.625, 0.2029], ["P", 0.625, 0.375, 0.2029], ["P", 0.875, 0.125, 0.2029], ["P", 0.625, 0.875, 0.2029], ["P", 0.875, 0.625, 0.2029], ["In", 0.0, 0.25, 0.1623], ["In", 0.25, 0.0, 0.1623], ["In", 0.0, 0.75, 0.1623], ["In", 0.25, 0.5, 0.1623], ["In", 0.5, 0.25, 0.1623], ["In", 0.75, 0.0, 0.1623], ["In", 0.5, 0.75, 0.1623], ["In", 0.75, 0.5, 0.1623], ["P", 0.125, 0.125, 0.1217], ["P", 0.375, 0.375, 0.1217], ["P", 0.125, 0.625, 0.1217], ["P", 0.375, 0.875, 0.1217], ["P", 0.625, 0.125, 0.1217], ["P", 0.875, 0.375, 0.1217], ["P", 0.625, 0.625, 0.1217], ["P", 0.875, 0.875, 0.1217], ["In", 0.9944, 0.0059, 0.0782], ["In", 0.2524, 0.245, 0.0829], ["In", 0.9977, 0.5025, 0.0819], ["In", 0.2521, 0.7489, 0.0794], ["In", 0.504, 0.9946, 0.0838], ["In", 0.7559, 0.2453, 0.0798], ["In", 0.4975, 0.5031, 0.0807], ["In", 0.7502, 0.7519, 0.081], ["P", 0.1234, 0.3702, 0.0465], ["P", 0.3822, 0.1199, 0.0452], ["P", 0.134, 0.8855, 0.0378], ["P", 0.378, 0.6238, 0.0365], ["P", 0.6254, 0.3755, 0.0408], ["P", 0.8792, 0.136, 0.0341], ["P", 0.6283, 0.8823, 0.0419], ["P", 0.8814, 0.6332, 0.0389], ["In", 0.0225, 0.2779, 0.9918], ["In", 0.2698, 0.0149, 0.9977], ["In", 0.0271, 0.7445, 0.9993], ["In", 0.2509, 0.4802, 0.0027], ["In", 0.5011, 0.2421, 0.0027], ["In", 0.718, 0.0347, 0.9981], ["In", 0.5181, 0.7558, 0.9994], ["In", 0.7506, 0.5023, 0.0038], ["O", 0.8123, 0.9416, 0.7011], ["O", 0.1439, 0.3895, 0.8787], ["O", 0.0491, 0.6892, 0.745], ["B", 0.7225, 0.1046, 0.7489], ["O", 0.486, 0.3683, 0.5667], ["O", 0.0134, 0.1534, 0.889], ["Ti", 0.252, 0.5909, 0.4718], ["O", 0.6145, 0.6619, 0.6394], ["Ti", 0.2669, 0.9108, 0.586], ["B", 0.7878, 0.1588, 0.6228], ["O", 0.8988, 0.9043, 0.6217], ["O", 0.104, 0.0193, 0.9232], ["Ti", 0.6143, 0.3371, 0.6004], ["N", 0.3208, 0.2424, 0.5942], ["O", 0.9248, 0.4873, 0.5917], ["O", 0.9155, 0.3298, 0.7549], ["Ti", 0.0371, 0.2979, 0.8605], ["O", 0.9479, 0.4389, 0.9694], ["Ti", 0.0272, 0.7835, 0.4563], ["O", 0.7396, 0.1819, 0.5325], ["O", 0.7518, 0.1277, 0.7129], ["B", 0.1467, 0.6497, 0.7594], ["B", 0.0956, 0.7011, 0.8233], ["N", 0.3965, 0.6078, 0.4538], ["O", 0.2587, 0.8649, 0.6338], ["O", 0.6422, 0.3776, 0.4898], ["Ti", 0.9069, 0.6096, 0.5605], ["Ti", 0.1189, 0.2833, 0.6653], ["O", 0.616, 0.1326, 0.7595], ["O", 0.076, 0.943, 0.8378], ["O", 0.5207, 0.3038, 0.7411], ["Ti", 0.7788, 0.0241, 0.5414], ["B", 0.567, 0.5686, 0.6233], ["O", 0.8419, 0.5753, 0.8748], ["O", 0.8169, 0.62, 0.5201], ["O", 0.2311, 0.168, 0.9716], ["B", 0.0279, 0.5212, 0.9608], ["O", 0.3253, 0.7041, 0.5906], ["B", 0.9392, 0.6832, 0.7352], ["N", 0.7362, 0.7265, 0.926], ["B", 0.9159, 0.3277, 0.7165], ["N", 0.8203, 0.0811, 0.652], ["B", 0.349, 0.4045, 0.83], ["O", 0.0058, 0.7706, 0.8143], ["Ti", 0.5395, 0.6664, 0.47], ["B", 0.8134, 0.827, 0.6965], ["O", 0.8007, 0.0611, 0.7724], ["O", 0.1044, 0.4201, 0.6442], ["B", 0.6829, 0.6761, 0.6697], ["O", 0.1025, 0.1034, 0.4163], ["Ti", 0.0705, 0.4385, 0.5197], ["O", 0.3947, 0.9057, 0.5567], ["O", 0.4538, 0.3988, 0.8138], ["O", 0.7493, 0.5216, 0.9434], ["O", 0.4067, 0.8919, 0.4281], ["Ti", 0.1914, 0.678, 0.556], ["O", 0.9239, 0.3723, 0.5042], ["O", 0.3548, 0.3658, 0.4306], ["O", 0.7349, 0.7792, 0.6733], ["O", 0.1099, 0.3324, 0.7677], ["O", 0.3098, 0.5261, 0.5668], ["O", 0.1351, 0.6231, 0.6077], ["B", 0.2571, 0.2787, 0.9709], ["O", 0.7179, 0.777, 0.8415], ["B", 0.5327, 0.1862, 0.7405], ["Ti", 0.1579, 0.669, 0.9065], ["O", 0.9244, 0.8113, 0.8929], ["O", 0.9827, 0.1553, 0.9545], ["O", 0.8934, 0.9372, 0.8122], ["O", 0.3585, 0.3311, 0.9818], ["O", 0.1165, 0.6772, 0.8594], ["O", 0.2272, 0.0573, 0.5878], ["N", 0.0538, 0.5827, 0.5408], ["O", 0.8938, 0.7703, 0.7156], ["Ti", 0.4883, 0.0019, 0.534], ["O", 0.6052, 0.4611, 0.6298], ["B", 0.7953, 0.0493, 0.6893], ["Ti", 0.555, 0.4455, 0.5247], ["Ti", 0.7596, 0.3183, 0.5164], ["N", 0.2871, 0.9385, 0.9471], ["O", 0.8294, 0.3892, 0.7014], ["O", 0.3194, 0.6335, 0.672], ["O", 0.8827, 0.8409, 0.9564], ["O", 0.7346, 0.7197, 0.4694], ["B", 0.3289, 0.8268, 0.9397], ["B", 0.3423, 0.5537, 0.7454], ["Ti", 0.5088, 0.4425, 0.7693], ["O", 0.275, 0.2621, 0.5193], ["O", 0.9114, 0.73, 0.5908], ["O", 0.9759, 0.3399, 0.8168], ["B", 0.7027, 0.6314, 0.9476], ["O", 0.9626, 0.4011, 0.4391], ["O", 0.1371, 0.1905, 0.8368], ["Ti", 0.3618, 0.2923, 0.4772], ["O", 0.1395, 0.6993, 0.681], ["O", 0.3659, 0.441, 0.736], ["B", 0.8558, 0.0086, 0.623], ["B", 0.9585, 0.8101, 0.9286], ["O", 0.1384, 0.1929, 0.6251], ["O", 0.6125, 0.148, 0.9755], ["N", 0.2365, 0.6104, 0.7351], ["O", 0.8441, 0.8913, 0.5593], ["O", 0.6909, 0.9031, 0.9601], ["B", 0.7641, 0.8292, 0.9477], ["O", 0.744, 0.2586, 0.6179], ["O", 0.6418, 0.6386, 0.9799], ["O", 0.9124, 0.3533, 0.8912], ["Ti", 0.1276, 0.0643, 0.8629], ["B", 0.2276, 0.1655, 0.6021], ["B", 0.8853, 0.8419, 0.5894], ["Ti", 0.8036, 0.722, 0.8778], ["Ti", 0.0769, 0.4805, 0.5997], ["O", 0.6932, 0.5929, 0.6953], ["O", 0.4433, 0.1404, 0.7222], ["Ti", 0.7633, 0.5036, 0.7282], ["O", 0.4112, 0.7706, 0.9572], ["O", 0.601, 0.6252, 0.4241], ["O", 0.1565, 0.8243, 0.5641], ["O", 0.24, 0.5375, 0.91], ["B", 0.0314, 0.1145, 0.925], ["O", 0.0175, 0.5601, 0.925], ["O", 0.463, 0.1276, 0.5605], ["O", 0.1009, 0.5784, 0.9838], ["O", 0.876, 0.5913, 0.7456], ["B", 0.2404, 0.4513, 0.885], ["O", 0.0671, 0.0546, 0.4932], ["B", 0.6646, 0.8046, 0.8089], ["Ti", 0.1705, 0.0473, 0.4564], ["O", 0.172, 0.3569, 0.964], ["O", 0.6574, 0.4741, 0.7639], ["B", 0.4572, 0.9029, 0.4628], ["O", 0.4844, 0.5823, 0.5972], ["O", 0.3399, 0.4294, 0.8664], ["B", 0.8002, 0.9615, 0.7916], ["N", 0.4369, 0.5962, 0.7651], ["O", 0.8149, 0.2774, 0.4616], ["B", 0.2299, 0.6436, 0.6971], ["B", 0.9789, 0.9792, 0.4981], ["Ti", 0.2278, 0.7153, 0.6401], ["O", 0.1379, 0.3821, 0.5624], ["O", 0.1624, 0.651, 0.7971], ["O", 0.2497, 0.3944, 0.8102], ["O", 0.4961, 0.216, 0.478], ["O", 0.2787, 0.1633, 0.4538], ["B", 0.001, 0.3333, 0.7802], ["O", 0.9276, 0.6608, 0.4669], ["O", 0.995, 0.2721, 0.6959], ["O", 0.0602, 0.7709, 0.9408], ["B", 0.2139, 0.3216, 0.7837], ["N", 0.1432, 0.6592, 0.4376], ["O", 0.1754, 0.4537, 0.4856], ["O", 0.5623, 0.5924, 0.5139], ["B", 0.2242, 0.9966, 0.9197], ["O", 0.4083, 0.4169, 0.5058], ["O", 0.7071, 0.8944, 0.7888], ["N", 0.4724, 0.013, 0.4794], ["O", 0.9352, 0.8496, 0.4234], ["O", 0.2864, 0.2436, 0.7685], ["B", 0.5195, 0.1132, 0.4633], ["O", 0.6379, 0.9701, 0.539], ["O", 0.5914, 0.1085, 0.4322], ["O", 0.8258, 0.081, 0.5927], ["B", 0.4996, 0.68, 0.7807], ["B", 0.4358, 0.1958, 0.5902], ["O", 0.6928, 0.3982, 0.5562], ["O", 0.0005, 0.865, 0.4978], ["B", 0.9048, 0.3515, 0.4652], ["Ti", 0.3552, 0.2723, 0.7259], ["O", 0.252, 0.2776, 0.6893], ["O", 0.5203, 0.2209, 0.6149], ["N", 0.5706, 0.7453, 0.7961], ["B", 0.3785, 0.6012, 0.5851], ["O", 0.2627, 0.0299, 0.8861], ["O", 0.4965, 0.8117, 0.4812], ["Ti", 0.3213, 0.3566, 0.5551], ["O", 0.1697, 0.893, 0.4471], ["O", 0.2509, 0.6862, 0.5105], ["B", 0.9905, 0.8838, 0.8215], ["B", 0.8253, 0.6691, 0.4856], ["O", 0.8716, 0.0209, 0.5013], ["Ti", 0.8814, 0.4805, 0.9121], ["O", 0.2699, 0.7671, 0.912]]}, "definitions": "The barrier for holes is the channel's valence edge less the insulator's, and that for electrons is the insulator's conduction edge less the channel's. By our own rule, the glass's valence edge passes over one filled level for every 20 anions, which in oxides usually puts it 0.2 to 0.7 eV under the highest, and with nitrogen can put it further. Its conduction edge passes over up to as many empty levels that are spread over fewer than ten atoms.", "run_times": ["r²SCAN and HSE06 on the channel's crystal in our DFT code (8 atoms): 28 s on 16 vCPUs (AMD EPYC).", "melt, quench and vibrations of the glass with PET-MAD, 6 runs (118 atoms): 1,337 to 2,561 s each on 4 vCPUs (AMD EPYC, Intel Xeon).", "r²SCAN relaxation of the glass in our DFT code, 6 runs (118 atoms): 423 to 1,026 s each on 16 vCPUs (AMD EPYC, Intel Xeon).", "levels of the glass in our DFT code, once with HSE06 and twice with dielectric-dependent PBE0, 6 runs (118 atoms): 294 to 524 s each on 16 vCPUs (AMD EPYC, Intel Xeon).", "melt and quench of the insulator on the channel with PET-MAD, 10 runs (270 atoms): 681 to 2,494 s each on 16 vCPUs (AMD EPYC, Intel Xeon).", "r²SCAN relaxation of the stack in our DFT code, 10 runs (270 atoms): 243 to 855 s each on 16 vCPUs (AMD EPYC, Intel Xeon)."]}